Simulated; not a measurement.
{"formula": "Tl3SeF", "space_group": "P2_1/m", "property": "Bader charges", "method": {"name": "r²SCAN+rVV10, with Bader's analysis of the density", "program": "our DFT code", "known_error": "In our tests on over 100 crystals, our DFT code's and VASP's mean charges of an element differed by 0.01 e in the median, and by about 0.3 e at most, in perchlorates, where our DFT code's match a calculation with all the electrons."}, "notes": ["Sites are numbered by element in the order of the structure's list, and are given only where an element's atoms differ by 0.05 e or more.", "A Bader charge is not an oxidation state: in a salt it's usually smaller, and in an alloy it also counts how the atoms share the space.", "Our own script averages the atoms' charges, and gives any maximum of the density on a bond between two like atoms of a non-metal or metalloid to those atoms.", "The values leave out spin–orbit coupling.", "The remaining notes are on the crystal's structure and ground state.", "With spin–orbit coupling a gap in r²SCAN+rVV10 is usually too narrow, so it needn't be nearer the real one than the gap without."], "caution": "The crystal's structure or ground state is in some doubt; see the notes after the results.", "structure": {"cell": {"a": 7.741, "b": 4.213, "c": 8.44, "beta": 96.03}, "sites": [["Tl", "2e", 0.0295, 0.25, 0.2078], ["Tl", "2e", 0.6131, 0.25, 0.8448], ["Tl", "2e", 0.714, 0.25, 0.4587], ["Se", "2e", 0.2357, 0.25, 0.8977], ["F", "2e", 0.4049, 0.25, 0.4051]], "relaxed_in": "r²SCAN+rVV10", "starting_structure": "a calculated one from the Alexandria database"}, "values": {"mean_charges_e": {"Tl": 0.57, "Se": -0.89, "F": -0.8}, "charges_of_unlike_sites_e": {"Tl1": 0.45, "Tl2": 0.54, "Tl3": 0.71}, "mean_basin_volumes_Å3": {"Tl": 30.1, "Se": 32.6, "F": 14.1}}, "ground_state": {"method": "r²SCAN+rVV10", "program": "our DFT code", "energy_above_hull_meV_per_atom": 52, "magnetic_order": "none"}, "notes_on_the_results": {"notes": ["The remaining notes are on the crystal's structure and ground state.", "The crystal's strongest bonds, judged by their lengths, formed layers before its relaxation, and now form a three-dimensional network.", "In r²SCAN+rVV10, a gap as narrow as this crystal's is often half the real one, or less."]}, "run_times": {"this_property": ["Our DFT code, r²SCAN+rVV10 single point with Bader charges (10 atoms, 144 k-points): 8 s on 16 vCPUs (Intel Xeon)."]}}